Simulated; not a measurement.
{"formula": "Sr2AlGe3", "space_group": "Pnma", "property": "orbital make-up of the electronic states", "method": {"name": "r²SCAN, with Löwdin's projections of the states", "program": "our DFT code", "known_error": "In our tests on 61 crystals, our DFT code and VASP agreed within 0.05 eV on a centre and 1 point on a share nine times in ten, but another choice of orbitals often changes a share by 10 to 60% of itself, and typically moves a centre by 0.1 eV, or by 0.3 for an early metal's d and 0.7 for a metal's p."}, "notes": ["Our DFT code projects the states on free atoms' orbitals, made orthogonal by Löwdin's method, and our own script averages over energy, so counts and shares are approximate.", "A shell's centre is the mean energy of the middle 80% of its filled states, over all its element's atoms, and its marks are the means around their 10% and 90% points. Its count includes its share of the bonds, so a formally empty shell has one too.", "Energies are from the Fermi level, and states are counted down to −17 eV. A shell may have gaps between its marks, so its centre is a mean and needn't be a level. Weight in a distant band can pull a mark far out, and the centre too.", "Densities of states are of both spins, and are converged to about 5%, except beside narrow peaks and in dips. Those at the Fermi level are averaged over about 0.1 eV, so beside a steep edge they take in its tail.", "The rest of the states lies in shells that aren't named, such as most elements' outer s, or in no orbital, as between the atoms. Most metals' empty p shells aren't projected on, so their neighbours' counts and shares take in part of that weight.", "The empty d shell of Sr is projected on for the shares, and not for the counts.", "The d shell of Sr is wide enough to take in part of the neighbours' states, so its weight at the Fermi level can be too high."], "structure": {"cell": {"a": 7.22, "b": 4.427, "c": 19.268}, "sites": [["Sr", "4c", 0.1637, 0.25, 0.0784], ["Sr", "4c", 0.2158, 0.25, 0.3038], ["Al", "4c", 0.4654, 0.25, 0.9382], ["Ge", "4c", 0.1111, 0.25, 0.6889], ["Ge", "4c", 0.2145, 0.25, 0.4657], ["Ge", "4c", 0.4554, 0.25, 0.6947]], "relaxed_in": "r²SCAN", "starting_structure": "a calculated one from the Alexandria database"}, "values": {"filled_shells": {"Al 3p": {"electrons_per_atom": 2.0, "centre_eV": -3.95, "lower_mark_eV": -9.0, "upper_mark_eV": -1.2}, "Ge 4s": {"electrons_per_atom": 1.5, "centre_eV": -8.4, "lower_mark_eV": -10.7, "upper_mark_eV": -3.8}, "Ge 4p": {"electrons_per_atom": 3.4, "centre_eV": -2.38, "lower_mark_eV": -6.0, "upper_mark_eV": -0.7}}, "states_at_the_fermi_level_per_eV_per_atom": 0.21, "mean_states_per_eV_per_atom_in_ranges_from_the_fermi_level": {"−1.5 to 0 eV": 0.42, "−0.3 to 0 eV": 0.2, "0 to 0.3 eV": 0.2, "0 to 1.5 eV": 0.34}, "shares_at_the_fermi_level_percent": {"Ge 4p": 61, "Sr 4d": 32, "Al 3p": 2, "Ge 4s": 1, "the rest": 4}, "states_at_the_fermi_level_per_eV_per_atom_of_its_element": {"Sr 4d": 0.2, "Al 3p": 0.03, "Ge 4s": 0.003, "Ge 4p": 0.26}}, "ground_state": {"method": "r²SCAN", "program": "our DFT code", "energy_above_hull_meV_per_atom": 6, "magnetic_order": "none"}, "notes_on_the_results": {"notes": ["Within 1.5 eV of the Fermi level the density of states, per eV and atom and averaged over about 0.1 eV, is highest (0.73) at the lower end of that range. Within 1.5 eV of the Fermi level it is lowest (0.14) at +0.75 eV."]}, "run_times": {"this_property": ["Our DFT code, r²SCAN single point with density of states, 2 runs (24 atoms, 120 k-points, 540-point k-mesh for the density of states): 71 s to 3.5 min each on 16 vCPUs.", "Of these, the runs added for the analysis of the shells (methods run: r²SCAN) used 19 vCPU-minutes.", "Of these, the runs added for the analysis of the Fermi level (methods run: r²SCAN) used 57 vCPU-minutes.", "A calculation may also rest on runs that weren't added for it."]}}